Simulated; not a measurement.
{"formula": "Sc4Ni3Pt", "space_group": "R-3m", "property": "optical response and colour of a metal", "method": {"name": "r²SCAN", "program": "dft", "known_error": "In our tests on 21 metals, its reflectance near 633 nm missed the measured one by 4 percentage points in the median, but by 19 to 28 in copper, TiN and AuAl₂, and in an earlier test by 38 in VN."}, "notes": ["The spectrum is that of independent particles, without local fields or spin–orbit coupling. The free electrons' damping isn't calculated, but taken as 0.1 eV. The transitions between bands are smeared by 0.1 eV, and their lifetimes, which would smooth peaks and dips, are left out.", "A reflectance is a flat surface's at normal incidence, and the colour is that of its mirror reflection in daylight. They and ε are means over polarisations. The film is free-standing and has that mean ε, and the sunlight is AM1.5G. The sphere is far smaller than the wavelength, and a value for a range is a mean over photon energy. The dip is the lowest clear local minimum from 390 to 750 nm, and its place is only rough.", "The lowest plasmon is taken as the first energy at which ε₁ rises through zero with an ε₂ under 2, or under 5 if that zero is sharp. The strongest peak of energy loss can lie far higher. Over 8 eV ε₁ often grazes zero, so the plasmon can be many eV wide, and another zero could have counted. Its energy hasn't been tested against measurement."], "structure": {"cell": {"a": 4.503, "c": 22.066}, "sites": [["Sc", "6c", 0, 0, 0.1223], ["Sc", "6c", 0, 0, 0.3726], ["Ni", "3a", 0, 0, 0], ["Ni", "6c", 0, 0, 0.25], ["Pt", "3b", 0, 0, 0.5]], "relaxed_in": "r²SCAN", "starting_structure": "a calculated one from the Alexandria database"}, "values": {"unscreened_plasma_energy_of_free_electrons_eV": 5.78, "least_unscreened_plasma_energy_over_polarisations_eV": 5.73, "polarisation_of_plasmon_and_onset": "none, as they are those of the mean ε", "lowest_plasmon_eV": 13.05, "interband_onset_eV": null, "reflectance_percent": {"450 nm": 35, "550 nm": 33, "633 nm": 43, "650 nm": 45}, "permittivity_at_633_nm": {"ε1": -1.7, "ε2": 7.2}, "dip_in_reflectance": {"wavelength_nm": 490, "reflectance_percent": 32}, "interband_ε2": {"0.5 eV": 24, "0.75 eV": 19, "1 eV": 13, "1.25 eV": 8.2, "1.5 eV": 7.5, "2 eV": 6.7, "3 eV": 9.4, "5 eV": 11}, "plasmonic_quality_−ε1/ε2_at_633_nm": 0.24, "colour_CIELAB": {"L*": 66, "a*": 8, "b*": 1, "C*": 8}, "sunlight_absorbed_by_an_opaque_piece_percent": 40, "daylight_through_a_10_nm_film_percent": 50, "width_of_hyperbolic_range_eV": 0.0, "absorption_of_a_small_sphere_in_water_um2_per_um3": {"400 to 700 nm": 22, "700 to 1350 nm": 8.6}, "mean_interband_ε2_from_800_to_2500_nm": 13}, "ground_state": {"method": "r²SCAN", "program": "dft", "energy_above_hull_meV_per_atom": 5, "magnetic_order": "none"}, "notes_on_the_results": {"notes": ["The free electrons' plasma energy is 5.78 eV (5.7 across c and 5.9 along c). The mean ε₁ first rises through zero at 2.12 eV, but with an ε₂ of 7.0 that is too damped to count as a plasmon. The lowest zero that is sharp, or has little loss, is the plasmon at 13.05 eV.", "Up to 8 eV, the mean ε₂ of the transitions between bands has a local peak of 13 at 3.6 eV. It is already over 1 at 0.3 eV, the lowest energy that is looked at, so no onset is given. A clear window, in which it stays under 1 just above the plasmon, is looked for only where the plasmon lies under 5 eV.", "Between 0.5 and 5 eV, a small sphere of it in water absorbs with its most prominent peak at 1.85 eV, where its cross-section for each volume is 28 μm² per μm³ and ε is −2.9 + 6.9i for the polarisation that absorbs most. By 5 eV that cross-section has risen further, to 46. The sphere's plasmon needs ε₁ near −3.5 and a small ε₂.", "From 4.53 eV to 4.68 eV, ε₁ is negative for one polarisation and positive for another. But to count as hyperbolic it has to be larger in size than ε₂ in both, and no such range is 0.05 eV wide. Within that stretch it comes nearest at 4.61 eV, where ε is −0.57 + 11i across c and 0.53 + 12i along c."]}, "run_times": {"this_property": ["r²SCAN single point with independent-particle optics (8 atoms, 500 k-points, 139 bands, k·p interpolation between the k-points): 82 s on 4 vCPUs (AMD EPYC)."]}}